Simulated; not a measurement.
{"formula": "CoPd2Ag", "space_group": "P4/mmm", "property": "electric field gradients and quadrupole couplings", "method": {"name": "r²SCAN", "program": "dft", "known_error": "In our tests on 74 crystals, none a known magnet or with a U, 83 quadrupole couplings lay typically 10% from the measured ones, but small ones can be far off, and in four salts with nearly degenerate d orbitals Fe's Mössbauer splittings were mostly 1.6 to 3 times too large."}, "notes": ["The gradients are those of the magnetic state, whose order, uneven filling of the orbitals or slight distortion can give a site a gradient or an asymmetry that the structure's symmetry forbids.", "The remaining notes are on the crystal's structure and ground state.", "r²SCAN puts the magnetic metals Cr, Fe and Co too low in energy beside many of their compounds, so one that has been made can seem unstable, most of all where that element is among its competing phases.", "r²SCAN can give a metal moments that are too large, or that the real one lacks, and can choose the wrong order."], "caution": "Some of these results are doubtful; see the notes after them.", "values": {"sites": null}, "structure": {"cell": {"a": 2.804, "c": 7.49}, "sites": [["Co", "1a", 0, 0, 0], ["Pd", "2h", 0.5, 0.5, 0.2233], ["Ag", "1b", 0, 0, 0.5]], "relaxed_in": "r²SCAN", "starting_structure": "a calculated one from the Alexandria database"}, "ground_state": {"method": "r²SCAN", "program": "dft", "energy_above_hull_meV_per_atom": 36, "magnetic_order": "antiferromagnetic", "kind_of_order_is_decided_in_this_method": false}, "notes_on_the_results": {"notes": ["The gradients are for atoms at rest. Vzz is the tensor's principal value of largest size, in 10²¹ V/m², and η its asymmetry. C_Q is the size of eQVzz/h, for ⁵⁹Co, which has spin 7/2 and Q = +420 mb (Stone, IAEA, INDC(NDS)-0833, 2021). None is given as a value, since a gradient at Co didn't settle.", "The gradient at Co didn't settle, since its Vzz of about −3.71 changes by 10.64 on a coarser mesh of k-points.", "Vzz at other sites: Pd +3.80, Ag −1.45. Vzz at Ag is unsure, since it changes much with the k-points.", "At another element's site that isn't called unsure, a coarser mesh of k-points may change the gradient by up to a quarter, or by 0.04 × 10²¹ V/m² where it is small.", "The remaining notes are on the crystal's structure and ground state.", "The magnetic order is undecided, since the lowest states are too close to rank with confidence."]}, "run_times": {"this_property": ["r²SCAN single point with electric field gradients, 2 runs (8 atoms, spin-polarised): 3.0 min (1,536 k-points) and 6.9 min (3,528 k-points) on 16 vCPUs (AMD EPYC)."]}}